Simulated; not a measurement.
{"formula": "UH2Te", "space_group": "Pmmn", "property": "magnetic ground state among collinear orders", "method": {"name": "r²SCAN", "program": "dft", "known_error": "On compounds of Ce, Yb and the actinides in our tests, it told rightly whether a magnet has a net moment or is an antiferromagnet in 29 of 41, and gave moments to 30 of 43 that have no magnetic order. Its competing phases and elements may have used any of our builds. Put on one zero, their energies agreed within 0.13 meV per atom in nine of ten, but about one magnetic run in fifty ended in another state."}, "notes": ["The moments are spins alone, and a site's is that within a sphere whose radius is about 0.4 of its atom's shortest bond.", "The values with spin–orbit coupling rest on a further run, with no atom moved and the spins started along c. All the others leave it out. A small change in an actinide's spin doesn't show that the coupling matters little.", "A partly filled 5f shell has several states in r²SCAN, and a calculation can end in one that is up to 0.1 eV per atom above the lowest, with another gap and another ranking of the magnetic orders.", "The moments on uranium are the spins alone, without the orbital moment, which opposes the spin and is usually as large or larger. The real moments on uranium, and their order, may be quite different, or they may vanish.", "r²SCAN puts the filled 5f levels of uranium too high and the empty ones too low, so the real gap may be much wider than r²SCAN's."], "caution": "Some of these results are doubtful; see the notes after them.", "values": {"magnetic_order": "antiferromagnetic", "kind_of_order_is_decided_in_this_method": true, "net_moment_μB_per_formula_unit": 0.0, "site_moments_μB": {"U": [1.68, -1.68], "Te": [0.07, -0.07, 0.0]}, "with_spin_orbit": {"sizes_of_spin_moments_μB": {"U": 1.57}}, "without_it_on_the_same_k_points": {"sizes_of_spin_moments_μB": {"U": 1.68}}, "list_of_orders": [{"order": "the ground state's order (spins opposed in 1/4 of the U–U pairs at 3.80 Å, half at 3.85 Å, none at 5.28 Å, 1/4 at 5.33 Å, half at 6.00 Å and half at 6.54 Å)", "energy_meV_per_magnetic_atom": -8.0}, {"order": "spins opposed in half of the U–U pairs at 3.80 Å, all at 3.85 Å, none at 5.28 Å, half at 5.33 Å, half at 6.00 Å and all at 6.54 Å", "energy_meV_per_magnetic_atom": -5.3}, {"order": "spins opposed in half of the U–U pairs at 3.80 Å, all at 3.85 Å, none at 5.28 Å, half at 5.33 Å, none at 6.00 Å and all at 6.54 Å", "energy_meV_per_magnetic_atom": -0.9}, {"order": "spins opposed in half of the U–U pairs at 3.80 Å, all at 3.85 Å, none at 5.28 Å, half at 5.33 Å, all at 6.00 Å and all at 6.54 Å", "energy_meV_per_magnetic_atom": -0.1}, {"order": "parallel spins", "energy_meV_per_magnetic_atom": 0}]}, "structure": {"origin_choice": 2, "cell": {"a": 3.858, "b": 6.008, "c": 5.294}, "sites": [["U", "2a", 0.25, 0.25, 0.1256], ["H", "4e", 0.25, 0.5556, 0.894], ["Te", "2b", 0.25, 0.75, 0.3788]], "relaxed_in": "r²SCAN", "starting_structure": "a guess, made by putting other elements into another crystal's structure, and relaxing or resizing it with learned potentials"}, "ground_state": {"method": "r²SCAN", "program": "dft", "energy_above_hull_meV_per_atom": 21}, "notes_on_the_results": {"notes": ["By their coarse meshes of k-points, the list's energies can be several meV off.", "Spins are opposed in 1/4 of the U–U pairs at 3.81 Å and in half at 3.86 Å. The spins form (110) layers 3.2 Å apart, two up and two down. The pairs that Te bridges at over 140° are U–Te–U at 6.55 Å (180°), half opposed.", "This is the lowest state found from 13 collinear starts. The list's distances and energies, per U, are from rougher runs with fewer k-points, on the structure to which parallel spins first relaxed. With the two compared states relaxed and with the full k-points, this state lies 5.4 meV per U below parallel spins. The list leaves out further states, from +1.9 up.", "Parallel spins gain 9.1 meV per U by a distortion that changes the crystal's symmetry, to which an opposed order led, and the comparison allows for that. Much of that gain may come from another filling of the f orbitals, and not from the atoms' moves.", "In its magnetic order, a distortion shifts atoms by up to 0.04 Å, which is averaged out in the structure that is given."]}}